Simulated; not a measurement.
{"formula": "BaPdPtSn", "space_group": "R3m", "property": "electric field gradients and quadrupole couplings", "method": {"name": "r²SCAN", "program": "our DFT code", "known_error": "These runs use's own PAW data, which differ from the ground state's."}, "notes": ["The gradients are for atoms at rest. Vzz is the tensor's principal value of largest size. A coupling is the size of eQVzz/h, for the isotope's tabulated quadrupole moment Q (Stone, IAEA, INDC(NDS)-0833, 2021).", "Spin–orbit coupling is left out, which can move the gradients at and beside Pt and Sn. In our tests it moved some heavy elements' by next to nothing, and Bi's in Bi₂Se₃ by over half.", "We haven't compared a gradient at Pt with measurement, so the known error doesn't cover it."], "caution": "Some of these results are doubtful; see the notes after them.", "structure": {"cell": {"a": 4.616, "c": 16.836}, "sites": [["Ba", "3a", 0, 0, 0], ["Pd", "3a", 0, 0, 0.1951], ["Pt", "3a", 0, 0, 0.803], ["Sn", "3a", 0, 0, 0.4968]], "relaxed_in": "r²SCAN", "starting_structure": "a calculated one from the Alexandria database"}, "values": {"sites": {"Ba": {"Vzz_1e21_V_per_m2": -15.0, "asymmetry": 0.0, "isotope": "137Ba", "quadrupole_coupling_size_MHz": 85.7, "highest_NQR_line_MHz": 42.9}, "Pd": {"Vzz_1e21_V_per_m2": 8.98, "asymmetry": 0.0, "isotope": "105Pd", "quadrupole_coupling_size_MHz": 143, "highest_NQR_line_MHz": 43.0}, "Pt": {"Vzz_1e21_V_per_m2": 24.8, "asymmetry": 0.0, "Vzz_axis": "along c"}, "Sn": {"Vzz_1e21_V_per_m2": 15.9, "asymmetry": 0.0}}}, "ground_state": {"method": "r²SCAN", "program": "our DFT code", "energy_above_hull_meV_per_atom": 30, "magnetic_order": "none"}, "notes_on_the_results": {"notes": ["By Löwdin's projections in our DFT code, Pt's d orbitals hold 9.14 electrons, and dxy + dx²−y² − (dxz + dyz)/2 − dz² is −0.14, with z along the axis of Vzz. These counts move charge from anions to cations, so they compare only between sites with like neighbours, and to about 0.03 electron. A positive imbalance makes Vzz more positive, but uneven p orbitals, which aren't counted, often outweigh it.", "The gradient at Pd and Pt is what is left of large parts that cancel. In our repeats of gradients over 0.3 × 10²¹ V/m² that passed our other checks, our DFT code's and VASP's sizes differed by over a quarter at 3 of 36 sites of Pd.", "At Ba, Pd and Sn, a coarser mesh of k-points may change the gradient by up to a quarter, or by 0.04 × 10²¹ V/m² where it is small."]}, "run_times": {"this_property": ["Our DFT code, r²SCAN single point with electric field gradients (4 atoms, 12,348 k-points): 2.2 min on 4 vCPUs (Intel Xeon).", "Our DFT code, r²SCAN single point with electric field gradients on a coarser k-mesh as a check (4 atoms, 5,324 k-points): 1.7 min on 4 vCPUs (Intel Xeon).", "Our DFT code, r²SCAN single point (4 atoms, 2,646 k-points): 63 s on 4 vCPUs (AMD EPYC).", "Together these used 20 vCPU-minutes."]}}